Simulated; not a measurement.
{"material": "I4/mcm V₅Si₃(110) on R-3m Sb(01-15)", "family": "joints between two conductors", "design": {"substrate": "Sb", "film": "V5Si3", "fit": 1}, "method": "One abrupt interface between two stoichiometric slabs in vacuum, at 0 K, with the film strained to the substrate. Indices are on the axes of each space group's standard setting. Each crystal was relaxed beforehand in r²SCAN+rVV10 in VASP. The learned potential PET-MAD ranked its faces and endings, and with D3 chose the arrangement, and but for magnetic metals and some other magnets set the film's thinning and inner displacements and each slab's far face, which DFT holds as they are. r²SCAN+rVV10 in our DFT code (PAW, 480 eV, dipole correction) relaxed up to 6 Å on each side of the interface, and the same atoms of each slab alone, for up to three pairs of endings. The values are those of the pair with the highest work of separation less the cost of its two cuts, which is the potential's less what the bare slabs gain in DFT.", "check_against_measurements": {"summary": "The works were compared with published values for 30 pairs. The 6 pairs of solid elements, whose values rest on estimated surface energies, were 0.27 J/m² off (root mean square), but the 24 of a metal on a carbide, nitride or boride, mostly measured as liquid drops and then raised by 28% (the median by which the solid metals' calculated surface energies exceed their liquids' measured surface tensions), were 1.3 J/m² too high on average, and their differences hardly beat predicting none (1.15 against 1.26 J/m²). The work functions of 41 faces, nearly all of elements, were 0.31 eV off, and 0.11 eV too low on average. Works between other compounds, and the distance, are unchecked. About a fifth of the library was added after this comparison: most of its magnets, ordered alloys and semimetals, every crystal of over 24 atoms, and those with Pr, Nd or a noble gas.", "properties": {"work of separation": {"bar": "missed, with an error in a change of 1.18 J/m², against a bar of 0.45 and 1.44 for predicting no change", "least_change_taken_as_resolved": "1.45 J/m²"}, "contact potential": {"bar": "missed, with an error in a change of 0.41 eV, against a bar of 0.30 and 0.82 for predicting no change", "least_change_taken_as_resolved": "0.45 eV"}}}, "warnings": ["Nothing tests how far the two crystals would react in time, or whether this interface could be grown. Other faces, endings or oxygen contents can give very different values."], "caution": "Some of these results are doubtful; see the notes after them.", "substrate": {"formula": "Sb", "space_group": "R-3m", "lattice_lengths_A": [4.33, 4.33, 11.337], "face": "(01-15)", "cells_in_the_ending": 1, "outer_planes_before_relaxing": "Sb, Sb at 0.7 Å, Sb at 1.9 Å, Sb at 2.6 Å", "bare_work_function_eV": 4.15}, "film": {"formula": "V5Si3", "space_group": "I4/mcm", "lattice_lengths_A": [9.34, 9.34, 4.69], "face": "(110)", "cells_in_the_ending": 1, "outer_planes_before_relaxing": "V₂Si, V₂ at 1.0 Å, V₂Si₂ at 2.3 Å", "on_the_relaxed_bare_face": "each element's outermost atom lies at a depth of 0.0 Å for Si and 0.1 Å for V", "note": "The lattice lengths are the unstrained crystal's, and the bare levels the strained film's.", "bare_work_function_eV": 4.03}, "fit": "3 cells of V₅Si₃(110) on 3 of Sb(01-15), with [1-1-3] along [31-4-1], in 94.9 Å² and 132 atoms; the film is strained by +3.8% and −1.7% in the plane and −0.2% along its normal", "values": {"work_of_separation_J_per_m2": 2.19, "shortest_distance_across_A": 2.62, "contact_potential_eV": -0.13}, "standard_errors": {}, "definitions": {"work_of_separation_J_per_m2": "The energy to part the interface into two relaxed slabs, with the film still strained.", "shortest_distance_across_A": "The shortest distance between an atom of the substrate and one of the film.", "contact_potential_eV": "The film's work function less the substrate's, on the bare faces that join."}, "search": ["the learned potential PET-MAD, with D3's dispersion, relaxed 30 placings of 3 pairs of endings, and has a work of separation of 2.47 J/m² for this one", "Sb ends, before relaxing and in one cell of its face, in Sb, Sb at 0.7 Å, Sb at 1.9 Å, Sb at 2.6 Å", "V₅Si₃ ends, before relaxing and in one cell of its face, in V₂Si, V₂ at 1.0 Å, V₂Si₂ at 2.3 Å"], "other_endings": ["in the same DFT with V₅Si₃ ending in Si, V₂Si at 1.0 Å, V₂ at 2.0 Å (the cut goes through a plane of Si₂, and leaves it partly filled, with Si), which ranks 0.60 J/m² behind: contact potential +0.62 eV and work of separation 1.74 J/m², with a bare work function of 4.77 eV for V₅Si₃ and Si–Sb nearest across (its joined cell's furthest atom, of Sb, moved 1.88 Å; less sure, for a rearranged joined cell)", "in the same DFT with V₅Si₃ ending in Si₂, V₂Si at 1.0 Å, V₂ at 2.0 Å, which ranks 1.13 J/m² behind: contact potential +0.80 eV and work of separation 1.12 J/m², with a bare work function of 4.95 eV for V₅Si₃ and Si–Sb nearest across (its joined cell's furthest atom, of Sb, moved 1.40 Å; less sure, for a rearranged joined cell)"], "bonding": "shortest distance across 2.62 Å (Si–Sb, the film's atom first); contacts within 1.17 times their covalent radii and 0.7 Å of both atoms' shortest: Si–Sb 1.1 per nm² at 2.62 Å, V–Sb 23.2 per nm² at 2.64–3.09 Å", "structure": {"cell_A": [[-6.494, -7.303, 0.0], [6.494, -7.303, 0.0], [0.0, 0.0, 38.4]], "symbols": "Sb Sb Sb Sb Sb Sb Sb Sb Sb Sb Sb Sb Sb Sb Sb Sb Sb Sb Sb Sb Sb Sb Sb Sb Sb Sb Sb Sb Sb Sb Sb Sb Sb Sb Sb Sb Si Si V V Si V V V V Si Si V V Si V V Si Si V V Si V V V V Si Si V V Si V V Si Si V V Si V V V V Si Si V V Si V V Si Si V V Si V V V V Si Si V V Si V V Si Si V V Si V V V V Si Si V V Si V V Si Si V V Si V V V V Si Si V V Si V V", "substrate_atoms": 36, "positions_from_the_learned_potential_A": [[-2.16, -4.03, 7.32], [0.0, -5.81, 8.03], [-0.0, -0.97, 9.14], [-2.17, -2.75, 9.88], [-0.01, -5.13, 10.9], [-2.17, -6.91, 11.68], [4.32, -9.18, 12.97], [-0.0, -3.68, 13.77], [-2.17, -5.84, 15.0], [4.43, -7.67, 15.4], [0.0, -2.52, 16.67], [-3.12, -4.8, 17.62], [2.17, -4.03, 7.32], [4.33, -5.81, 8.03], [-2.17, -8.28, 9.14], [2.16, -2.75, 9.88], [4.32, -5.13, 10.9], [2.16, -6.91, 11.68], [-4.32, -9.18, 12.97], [-2.16, -10.95, 13.75], [2.18, -5.83, 14.99], [-4.44, -7.67, 15.4], [-3.15, -9.1, 17.7], [3.12, -4.8, 17.62], [0.0, -11.33, 7.32], [-4.33, -5.81, 8.03], [2.16, -8.28, 9.14], [-0.0, -10.05, 9.88], [-4.34, -5.13, 10.9], [-0.01, -14.22, 11.68], [0.0, -9.04, 13.6], [2.16, -10.96, 13.75], [-0.0, -13.19, 14.44], [0.01, -7.41, 16.33], [3.16, -9.1, 17.7], [0.01, -11.75, 16.91], [3.25, -9.21, 31.08], [3.25, -6.77, 31.08], [5.19, -7.99, 30.08], [-5.18, -7.99, 30.08], [0.01, -3.12, 30.1], [2.28, -3.12, 29.1], [-2.27, -3.12, 29.1], [0.0, -4.32, 27.85], [0.0, -1.92, 27.85], [4.36, -7.99, 27.81], [-4.35, -7.99, 27.81], [-2.28, -3.12, 26.5], [2.29, -3.12, 26.5], [0.01, -3.12, 25.65], [-5.19, -7.99, 25.53], [5.21, -7.99, 25.53], [3.25, -6.77, 24.53], [3.25, -9.2, 24.54], [-1.29, -3.12, 23.55], [1.3, -3.12, 23.55], [0.01, -0.72, 23.42], [-4.2, -7.99, 22.56], [4.21, -7.99, 22.56], [0.01, -1.89, 21.22], [0.01, -4.36, 21.26], [-2.12, -3.12, 21.23], [2.13, -3.12, 21.23], [4.22, -7.97, 19.98], [-4.21, -7.97, 19.97], [0.0, -0.65, 19.0], [1.29, -3.15, 18.95], [-1.28, -3.15, 18.95], [3.25, -4.34, 31.08], [-3.24, -9.2, 31.08], [-1.3, -10.42, 30.08], [1.31, -10.42, 30.08], [0.01, -12.86, 30.1], [-4.21, -5.55, 29.1], [4.22, -5.56, 29.1], [0.0, -14.06, 27.85], [0.0, -11.66, 27.85], [-2.14, -10.43, 27.81], [2.15, -10.42, 27.81], [4.22, -5.55, 26.5], [-4.2, -5.55, 26.5], [0.01, -12.86, 25.65], [1.3, -10.43, 25.53], [-1.29, -10.42, 25.53], [-3.24, -9.21, 24.53], [3.25, -4.34, 24.54], [-1.29, -12.86, 23.56], [1.3, -12.87, 23.56], [0.01, -10.44, 23.43], [2.3, -10.42, 22.55], [-2.29, -10.42, 22.55], [0.01, -11.63, 21.25], [0.01, -14.09, 21.27], [4.37, -5.57, 21.27], [-4.35, -5.57, 21.27], [-2.27, -10.48, 20.01], [2.28, -10.48, 20.01], [0.01, -10.3, 19.09], [1.25, -12.93, 19.05], [-1.25, -12.92, 19.04], [-3.24, -6.77, 31.08], [-3.24, -4.34, 31.08], [-1.3, -5.55, 30.08], [1.31, -5.56, 30.08], [0.01, -7.99, 30.1], [2.28, -7.99, 29.1], [-2.27, -7.99, 29.1], [0.0, -9.19, 27.85], [0.0, -6.79, 27.85], [-2.14, -5.56, 27.81], [2.15, -5.55, 27.81], [-2.28, -7.99, 26.5], [2.29, -7.99, 26.5], [0.01, -7.99, 25.65], [1.3, -5.56, 25.53], [-1.29, -5.55, 25.53], [-3.24, -4.34, 24.53], [-3.24, -6.77, 24.54], [-1.29, -7.99, 23.56], [1.3, -7.99, 23.56], [0.01, -5.55, 23.43], [2.29, -5.55, 22.58], [-2.28, -5.55, 22.58], [0.0, -6.76, 21.26], [0.0, -9.22, 21.29], [-2.13, -8.01, 21.24], [2.14, -8.01, 21.25], [-2.27, -5.6, 20.03], [2.28, -5.61, 20.03], [0.01, -5.53, 19.01], [1.2, -7.91, 19.0], [-1.2, -7.9, 19.0]], "relaxed_positions_A": [[-2.16, -4.03, 7.32], [0.0, -5.81, 8.03], [-0.0, -0.97, 9.14], [-2.17, -2.75, 9.88], [-0.01, -5.13, 10.9], [-2.17, -6.91, 11.68], [4.32, -9.16, 12.98], [-0.0, -3.67, 13.83], [-2.15, -5.86, 15.03], [4.45, -7.65, 15.43], [0.0, -2.56, 16.63], [-3.13, -4.82, 17.63], [2.17, -4.03, 7.32], [4.33, -5.81, 8.03], [-2.17, -8.28, 9.14], [2.16, -2.75, 9.88], [4.32, -5.13, 10.9], [2.16, -6.91, 11.68], [-4.32, -9.15, 12.98], [-2.16, -10.93, 13.76], [2.15, -5.86, 15.03], [-4.45, -7.65, 15.43], [-3.15, -9.13, 17.7], [3.14, -4.82, 17.63], [0.0, -11.33, 7.32], [-4.33, -5.81, 8.03], [2.16, -8.28, 9.14], [-0.0, -10.05, 9.88], [-4.34, -5.13, 10.9], [-0.01, -14.22, 11.68], [-0.0, -9.11, 13.35], [2.16, -10.93, 13.76], [-0.0, -13.17, 14.41], [0.0, -7.52, 16.27], [3.16, -9.12, 17.71], [0.01, -11.69, 16.87], [3.25, -9.22, 31.08], [3.25, -6.78, 31.08], [5.19, -8.0, 30.08], [-5.18, -8.0, 30.08], [0.0, -3.13, 30.11], [2.28, -3.13, 29.11], [-2.28, -3.13, 29.1], [0.0, -4.34, 27.85], [0.0, -1.93, 27.85], [4.35, -8.0, 27.81], [-4.35, -8.0, 27.81], [-2.28, -3.13, 26.5], [2.29, -3.13, 26.5], [0.0, -3.13, 25.65], [-5.19, -8.01, 25.53], [5.2, -8.0, 25.53], [3.25, -6.78, 24.53], [3.25, -9.22, 24.54], [-1.3, -3.13, 23.55], [1.31, -3.13, 23.55], [0.0, -0.73, 23.42], [-4.21, -8.01, 22.55], [4.22, -8.01, 22.55], [0.0, -1.9, 21.22], [0.0, -4.37, 21.29], [-2.12, -3.13, 21.23], [2.13, -3.13, 21.23], [4.21, -7.96, 19.93], [-4.2, -7.96, 19.93], [0.0, -0.65, 19.01], [1.24, -3.16, 18.95], [-1.23, -3.16, 18.95], [3.25, -4.35, 31.08], [-3.24, -9.22, 31.08], [-1.3, -10.44, 30.08], [1.31, -10.44, 30.08], [0.0, -12.87, 30.11], [-4.21, -5.57, 29.11], [4.22, -5.57, 29.1], [0.0, -14.08, 27.85], [0.0, -11.67, 27.85], [-2.14, -10.44, 27.81], [2.15, -10.44, 27.81], [4.21, -5.57, 26.5], [-4.21, -5.57, 26.5], [0.0, -12.87, 25.65], [1.3, -10.44, 25.53], [-1.29, -10.43, 25.53], [-3.24, -9.22, 24.53], [3.25, -4.35, 24.54], [-1.29, -12.89, 23.56], [1.3, -12.89, 23.56], [0.0, -10.47, 23.44], [2.28, -10.44, 22.54], [-2.27, -10.44, 22.54], [0.01, -11.64, 21.24], [0.0, -14.11, 21.28], [4.37, -5.58, 21.26], [-4.36, -5.58, 21.27], [-2.26, -10.5, 20.02], [2.26, -10.51, 20.02], [0.0, -10.29, 19.09], [1.23, -12.95, 19.03], [-1.22, -12.95, 19.03], [-3.25, -6.78, 31.08], [-3.24, -4.35, 31.08], [-1.3, -5.57, 30.08], [1.31, -5.57, 30.08], [0.0, -8.0, 30.11], [2.28, -8.0, 29.11], [-2.28, -8.0, 29.1], [0.0, -9.21, 27.85], [0.0, -6.8, 27.85], [-2.14, -5.57, 27.81], [2.15, -5.57, 27.81], [-2.28, -8.0, 26.5], [2.29, -8.0, 26.5], [0.0, -8.0, 25.65], [1.3, -5.57, 25.53], [-1.29, -5.57, 25.53], [-3.24, -4.35, 24.53], [-3.24, -6.78, 24.54], [-1.29, -8.0, 23.55], [1.3, -8.0, 23.55], [0.0, -5.58, 23.45], [2.28, -5.55, 22.56], [-2.27, -5.55, 22.56], [0.0, -6.77, 21.27], [0.0, -9.21, 21.31], [-2.14, -8.01, 21.24], [2.15, -8.01, 21.24], [-2.27, -5.63, 20.01], [2.28, -5.63, 20.01], [0.0, -5.51, 19.05], [1.2, -7.89, 18.99], [-1.2, -7.89, 18.99]], "largest_force_eV_per_A": 0.039}, "notes_on_the_results": {"warnings": ["Sb has few states at its Fermi level, which its faces, strain or doping can therefore move, and it's calculated without spin–orbit coupling.", "The joined cell has rearranged, moving an atom of Sb in Sb by 1.6 Å, and another search could end elsewhere."]}, "run_times": ["structure search with the learned potential PET-MAD and D3 (132 atoms): 380 s on 16 vCPUs (AMD EPYC).", "r²SCAN+rVV10 relaxation of a slab in our DFT code, 7 runs (36 to 132 atoms): 46 to 502 s each on 16 vCPUs (AMD EPYC, Intel Xeon).", "r²SCAN+rVV10 single point of a slab in our DFT code, 3 runs (132 atoms): 326 to 375 s each on 60 vCPUs (Intel Xeon).", "r²SCAN+rVV10 single point of a slab in our DFT code, 4 runs (36 to 96 atoms): 89 to 381 s each on 16 vCPUs (AMD EPYC, Intel Xeon)."]}